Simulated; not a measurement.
{"formula": "AgVO3", "space_group": "Cm", "property": "point defect", "of": {"defect": "Tm on Ag's site", "site": ["Ag", "2a", 0.2973, 0, 0.9079]}, "method": {"name": "HSE06 supercell at one k-point, with the atoms held where r²SCAN left them after a search in PBEsol, and corrected for its size, with the 4f electrons of Tm held in the core, as many as Tm³⁺ has", "program": "VASP 6.6.1, with our DFT code for the band gap and the permittivities, and pydefect 0.10.1 for the correction", "known_error": "This sort of defect wasn't checked systematically, but donors' levels deeper than 0.1 eV were 0.3 eV from measured ones on average, and anion vacancies' 0.5 eV; any level at which the 4f shell of Tm gains or loses an electron is missing, and so is any charge that needs one."}, "notes": ["The 4f electrons of Tm are held in the core, so any band edge, level or trapping that they would bring is left out.", "Each charge's spin was chosen at a k-point that splits degenerate levels, and in PBEsol unless another came close there, so a higher one may be the true one. Only the nearest neighbours are listed, so longer bonds may be left out.", "In such a compound of V, HSE06's gap may be too wide as well as too narrow, and the levels' depths err with it.", "The remaining notes are on the crystal's structure and ground state.", "r²SCAN puts Cu's and Ag's filled d levels too high, so such a compound's gap is typically 0.8 to 1.5 eV too narrow, and can close."], "caution": "Some of these results are doubtful; see the notes after them.", "structure": {"cell": {"a": 18.106, "b": 3.553, "c": 8.012, "beta": 104.64}, "sites": [["Ag", "2a", 0, 0, 0], ["Ag", "2a", 0.0988, 0, 0.7311], ["Ag", "2a", 0.2973, 0, 0.9079], ["Ag", "2a", 0.5508, 0, 0.3697], ["V", "2a", 0.2294, 0, 0.4303], ["V", "2a", 0.4205, 0, 0.6383], ["V", "2a", 0.6772, 0, 0.0944], ["V", "2a", 0.8719, 0, 0.3021], ["O", "2a", 0.1428, 0, 0.4645], ["O", "2a", 0.2005, 0, 0.1529], ["O", "2a", 0.2894, 0, 0.6247], ["O", "2a", 0.3601, 0, 0.3651], ["O", "2a", 0.4279, 0, 0.8517], ["O", "2a", 0.5129, 0, 0.6302], ["O", "2a", 0.5852, 0, 0.104], ["O", "2a", 0.6712, 0, 0.8814], ["O", "2a", 0.7389, 0, 0.3607], ["O", "2a", 0.8126, 0, 0.1024], ["O", "2a", 0.8989, 0, 0.575], ["O", "2a", 0.9587, 0, 0.27]], "relaxed_in": "r²SCAN", "starting_structure": "a calculated one from the Materials Project"}, "values": {"host_band_gap_eV": 2.85, "stable_charges": [2, 0], "further_charges_may_be_stable": true, "transition_levels": [{"charges": "+2/0", "above_valence_band_eV": 1.83, "below_conduction_band_eV": 1.02}]}, "ground_state": {"method": "r²SCAN", "program": "our DFT code", "energy_above_hull_meV_per_atom": 0, "magnetic_order": "none"}, "notes_on_the_results": {"notes": ["Charges from +2 to −2 were calculated, in a supercell of 80 atoms whose images lie 10.5 Å apart. There, at one mean-value k-point, away from Γ, VASP relaxed 23 defect structures with PBEsol, and then, with r²SCAN, the best at each charge that the defect held. A relaxation stops, often at its first step in the second functional, once it is predicted to gain under 4 meV more in the first or 8 meV in the second, and that gain is counted. One that runs out of steps may have up to 50 meV left. The size correction (after Kumagai and Oba) uses a static permittivity of 11 to 22 by axis. Of three sites it is on the one that is lowest at a charge of +2, by 0.00 and 0.56 eV in PBEsol. Its other charges were started only there, and on another site its levels may differ. Of the four sites that Ag has, only three were calculated.", "VASP then ran HSE06 on three of the defect's structures and on the perfect cell, with the atoms held. Those are the states that were stable in r²SCAN or might become so, and the hybrid hasn't tested any other charge. The valence-band top is the perfect cell's highest level, moved by r²SCAN's step from its k-point to the true top, and the gap of 2.9 eV is HSE06's by our DFT code.", "As the Fermi level rises through the gap, the defect's charge goes from +2 to 0. (+2/0) lies 1.83 eV above the valence-band top and 1.02 eV below the conduction-band bottom. It takes more than one electron at once, but there the charge +1 lies 0.02 eV higher, so near that a negative U isn't shown. No negative state was found to be stable in the gap.", "Counting from the valence-band top, the study from r²SCAN's energies, in the same gap, has (+2/+1) at 1.95 eV; (+1/0) at 2.11 eV.", "At a charge of +2, it has 7 O at 2.21 to 2.57 Å, where Ag had 4 O at 2.24 to 2.52 Å. At a charge of 0, with two unpaired electrons and 68% of the atoms' spin on two V, it has 7 O at 2.15 to 2.58 Å, where Ag had 4 O at 2.24 to 2.52 Å, and lies 0.3 Å off the site.", "At a charge of +1, HSE06 leaves a force of 1.9 eV/Å, net of any in the perfect cell, on an atom of a localised state that misses being stable by 0.02 eV, so that state might gain up to some tenths of an eV by relaxing."]}, "run_times": {"this_property": ["Our DFT code, r²SCAN single point (20 atoms, 60 k-points): 25 s on 4 vCPUs (AMD EPYC).", "Our DFT code, HSE06 single point with band energies (20 atoms, 60 k-points, bands at 4 k-points): 3.6 min on 16 vCPUs (AMD EPYC).", "Our DFT code, r²SCAN single point with band energies (20 atoms, 96 k-points, bands at 4 k-points): 27 s on 4 vCPUs (AMD EPYC).", "Our DFT code, r²SCAN DFPT Γ-point phonons, permittivity and Born charges with their ground state (20 atoms, 80 k-points, further k-points of its own for the field's response): 7 s on one H100 GPU.", "pydefect, finite-size charge corrections, 21 runs: 2 to 4 s each on 4 vCPUs, summing to 49 s.", "Its runs, timed or not, include those on the perfect crystal, and the semilocal search for the defect's structures."]}}